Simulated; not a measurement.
{"material": "amorphous SiO₂/largely crystalline HfO₂ with an oxide layer of Th", "family": "dipole layers between amorphous silica and largely crystalline hafnia", "design": {"dopant": "Th", "codopant": null, "share": 50}, "added_cations_1e14_per_cm2": {"Th": 7.26}, "method": "Learned potentials made this structure. NEP89 quenched the two films, and PET-MAD relaxed them, and then, with every mass set to 25 u, melted the middle of the stack at 5000 K, held it at 3200 K for 4.5 ps, cooled it to 1400 K in 9 ps and then to 100 K, and relaxed it. r²SCAN at 500 eV (PAW, Γ point, dipole correction) then relaxed it for up to 12 steps, towards 0.12 eV/Å. Atoms tagged 0 stayed where the potentials put them, and those tagged 2 moved as one body. The undoped stacks' and crystalline oxides' values were calculated beforehand in the DFT code, with the same PAW files. A threshold shift is the vacuum step of a blank, which is the same stack with a layer of HfO₂, less this stack's.", "check_against_measurements": "This method missed its check: for six elements, differences between mean shifts were 0.32 V off, where 0.25 was allowed and predicting no change gives 0.44. That supports a large change's direction, and not its size. The other quantities are unchecked. No measured shift was compared for Th.", "limits": "There is no silicon channel, gate metal or fixed charge, and the layer was put at the interface by hand. The potentials have no explicit long-range electrostatics. PET-MAD's energies favour large dipoles more than r²SCAN's do, so it probably exaggerates differences between layers. The slab's free faces can set its gap. The melt's height is fixed by an assumed volume for each oxide, which the added thickness mostly repeats.", "note": "This is one small glass. Its step scatters from glass to glass by 0.6 to 1.2 V, depending on the layer, so only the mean of many is a prediction. A state's shares are as the DFT code divides it among the atoms, and another division would give other shares.", "zero_of_the_shifts": "The blank only adds HfO₂ to HfO₂, which should shift nothing, yet its vacuum step lies 0.26 ± 0.05 V from that of the stack with no layer, for an unknown cause. So the zero of these shifts is unsure by about that much, and those from the blank were mostly more negative than the measured ones.", "threshold_shift_of_all_cells_V": {"mean": -0.469, "standard_error": 0.066, "cells": 127, "mean_from_the_stack_with_no_layer": -0.197}, "r2SCAN": {"vacuum_step_hafnia_less_silica_eV": -0.944, "slab_gap_eV": 4.162, "highest_filled_state_shares": {"O": 0.95, "Si": 0.03, "Hf": 0.01, "Th": 0.01}, "lowest_empty_state_shares": {"O": 0.43, "Si": 0.0, "Hf": 0.55, "Th": 0.02}, "threshold_shift_V": -0.696, "largest_force_left_eV_per_angstrom": 0.284, "dopants": {"Th": {"effective_coordination_number": 6.04, "oxygen_bond_angstrom": 2.364, "share_of_its_oxygens_on_Si": 0.33, "share_of_its_oxygens_on_Hf": 0.72}}, "Si_O_Si_bridges": 41, "oxygens_on_one_Si": 14, "O_O_bonds": 0}, "HSE06_on_that_structure": {"vacuum_step_hafnia_less_silica_eV": -1.049, "slab_gap_eV": 5.233}, "structure_from_the_learned_potentials": {"cell_angstrom": [10.5, 10.5, 29.0], "elements": "O O Si O Si O Si O O O O Si O Si O O Si O O O O O O Si O O O O Si O O O Si Si Si O O Si O O Si O Si O O Si Si O O Si O Si Si O Si Si O O O O O O O O O O O Si O O Si Si O O Hf Hf O O O Hf Hf O O O O Hf Hf O Hf O Hf Hf O O O O O O O Hf Hf O O O O O O O O O Hf Hf O O O Hf Hf O O Hf O Hf O O O O Hf O Hf Hf O Hf Hf O O O O O Hf O Hf O O O O O O Th Th O O Th O O O O O O O Th Th Th O Th O Th O O", "tags": "000011001110110101010000001100001000010110110011101011110100011001001010111221221112122122212111212211112111122112121222212221112221122212121221111111111111111111111111", "positions_angstrom": [[2.664, 7.051, 7.248], [5.564, 3.476, 7.72], [6.219, 0.589, 6.75], [2.446, 10.055, 8.66], [7.343, 3.387, 11.808], [5.714, 0.783, 10.202], [6.163, 3.412, 6.219], [1.375, 8.033, 5.216], [8.29, 0.425, 10.11], [6.775, 6.763, 9.82], [0.054, 6.356, 11.678], [8.824, 4.387, 7.037], [5.114, 6.473, 11.806], [5.059, 8.118, 15.586], [7.292, 1.156, 7.862], [2.293, 3.887, 15.373], [5.41, 6.345, 5.726], [4.093, 7.159, 9.569], [6.736, 7.254, 5.416], [0.266, 10.399, 9.803], [0.376, 8.959, 7.467], [8.032, 5.595, 7.717], [9.531, 3.603, 8.278], [0.558, 3.048, 8.3], [3.46, 4.846, 8.298], [6.916, 9.828, 6.015], [5.945, 3.808, 12.582], [9.871, 0.182, 12.238], [0.179, 8.973, 5.869], [4.008, 6.889, 5.032], [3.392, 2.081, 8.32], [5.607, 4.732, 5.402], [2.48, 3.536, 10.861], [7.649, 8.38, 6.207], [3.836, 6.4, 8.175], [9.908, 4.815, 5.897], [5.872, 1.86, 5.753], [9.488, 10.176, 10.765], [5.21, 6.528, 7.324], [1.125, 7.994, 9.858], [9.411, 5.55, 12.579], [7.77, 8.082, 7.818], [5.435, 7.353, 10.5], [9.429, 6.606, 9.372], [9.162, 8.438, 5.57], [3.307, 0.58, 7.697], [7.96, 6.792, 8.74], [3.98, 0.142, 12.23], [2.52, 4.926, 11.705], [0.934, 4.253, 5.791], [0.44, 9.464, 16.298], [4.21, 3.451, 8.584], [7.089, 1.348, 9.543], [8.171, 2.42, 12.77], [1.058, 9.326, 8.878], [5.443, 10.377, 11.592], [0.987, 2.714, 5.17], [4.014, 3.422, 10.223], [1.383, 4.032, 7.321], [1.86, 5.415, 5.158], [4.829, 0.07, 7.446], [1.262, 3.208, 9.777], [8.648, 6.723, 13.404], [2.594, 0.757, 6.242], [7.766, 3.491, 6.238], [7.242, 2.836, 10.247], [0.278, 0.039, 5.362], [2.464, 6.873, 5.628], [5.545, 8.87, 10.939], [0.528, 1.597, 7.551], [10.242, 7.388, 10.485], [1.073, 1.298, 6.021], [4.946, 0.324, 20.227], [2.842, 2.916, 19.525], [7.242, 4.891, 20.129], [2.441, 8.666, 23.548], [0.971, 8.668, 22.154], [9.945, 1.197, 17.799], [8.942, 8.677, 21.947], [2.443, 1.664, 23.547], [7.668, 5.853, 17.039], [6.792, 1.202, 17.866], [8.808, 5.226, 18.815], [1.296, 10.417, 23.968], [4.722, 2.606, 17.334], [2.442, 5.162, 23.545], [10.359, 3.415, 22.432], [1.318, 0.1, 20.06], [7.696, 5.167, 23.532], [3.74, 6.914, 23.917], [5.105, 6.916, 22.442], [3.02, 1.058, 20.01], [3.739, 10.415, 23.923], [1.666, 6.433, 14.491], [10.226, 7.016, 20.329], [10.488, 1.467, 14.369], [8.942, 1.666, 21.95], [5.255, 9.662, 16.121], [0.974, 5.164, 22.149], [5.103, 10.416, 22.444], [4.358, 3.937, 18.74], [7.89, 7.774, 17.842], [6.21, 4.92, 18.333], [5.484, 3.496, 20.366], [3.688, 8.67, 21.962], [3.113, 5.35, 18.182], [0.053, 3.599, 20.243], [4.125, 5.401, 14.179], [8.161, 4.844, 11.772], [6.218, 8.667, 22.148], [5.106, 3.415, 22.441], [6.684, 2.719, 16.336], [9.239, 5.911, 15.89], [6.22, 1.664, 22.155], [0.516, 3.913, 17.61], [10.361, 6.916, 22.43], [4.122, 0.818, 16.34], [8.993, 6.919, 23.9], [6.55, 10.414, 23.966], [7.695, 8.667, 23.533], [8.946, 5.168, 21.947], [8.521, 8.117, 19.845], [1.295, 3.416, 23.968], [8.991, 10.419, 23.91], [3.692, 1.663, 21.961], [2.83, 1.064, 14.907], [9.505, 3.005, 18.638], [7.738, 10.035, 19.76], [7.697, 1.665, 23.537], [10.357, 10.419, 22.434], [3.74, 3.411, 23.917], [8.357, 0.615, 13.641], [6.751, 1.183, 19.878], [6.22, 5.167, 22.147], [6.55, 3.419, 23.963], [1.298, 6.913, 23.963], [3.826, 7.432, 16.353], [8.99, 3.418, 23.903], [0.83, 10.295, 18.09], [3.692, 5.162, 21.961], [2.664, 5.827, 16.194], [0.974, 1.667, 22.152], [6.552, 6.918, 23.961], [7.879, 2.873, 19.827], [1.48, 8.708, 13.238], [8.627, 9.388, 14.858], [6.429, 7.21, 15.771], [10.381, 7.708, 15.09], [6.383, 6.026, 13.703], [2.352, 2.435, 12.082], [7.042, 6.849, 20.361], [8.242, 9.969, 17.01], [10.212, 4.517, 13.478], [9.236, 8.582, 10.913], [6.697, 0.058, 12.635], [8.472, 3.51, 16.902], [1.075, 6.61, 17.082], [2.893, 0.431, 17.941], [5.276, 1.991, 15.005], [1.692, 0.389, 13.067], [0.911, 5.489, 19.182], [10.445, 3.425, 15.355], [6.582, 4.597, 15.53], [2.915, 6.913, 12.747], [9.89, 9.117, 18.66], [3.892, 3.22, 13.746], [4.799, 7.956, 13.975], [7.868, 1.333, 15.474]]}, "structure_after_r2SCAN": {"cell_angstrom": [10.5, 10.5, 29.0], "elements": "O O Si O Si O Si O O O O Si O Si O O Si O O O O O O Si O O O O Si O O O Si Si Si O O Si O O Si O Si O O Si Si O O Si O Si Si O Si Si O O O O O O O O O O O Si O O Si Si O O Hf Hf O O O Hf Hf O O O O Hf Hf O Hf O Hf Hf O O O O O O O Hf Hf O O O O O O O O O Hf Hf O O O Hf Hf O O Hf O Hf O O O O Hf O Hf Hf O Hf Hf O O O O O Hf O Hf O O O O O O Th Th O O Th O O O O O O O Th Th Th O Th O Th O O", "tags": "000011001110110101010000001100001000010110110011101011110100011001001010111221221112122122212111212211112111122112121222212221112221122212121221111111111111111111111111", "positions_angstrom": [[2.664, 7.051, 7.248], [5.564, 3.476, 7.72], [6.219, 0.589, 6.75], [2.446, 10.055, 8.66], [7.521, 3.285, 11.772], [5.778, 0.764, 10.263], [6.163, 3.412, 6.219], [1.375, 8.033, 5.216], [8.269, 0.21, 10.043], [6.863, 6.782, 9.831], [0.2, 6.224, 11.531], [8.824, 4.387, 7.037], [5.196, 6.374, 11.722], [5.234, 7.952, 15.467], [7.292, 1.156, 7.862], [2.47, 3.767, 15.214], [5.41, 6.345, 5.726], [4.133, 7.165, 9.556], [6.736, 7.254, 5.416], [0.261, 10.348, 9.766], [0.376, 8.959, 7.467], [8.032, 5.595, 7.717], [9.531, 3.603, 8.278], [0.558, 3.048, 8.3], [3.46, 4.846, 8.298], [6.916, 9.828, 6.015], [6.103, 3.716, 12.465], [9.947, 0.099, 12.187], [0.179, 8.973, 5.869], [4.008, 6.889, 5.032], [3.392, 2.081, 8.32], [5.607, 4.732, 5.402], [2.469, 3.384, 10.871], [7.649, 8.38, 6.207], [3.836, 6.4, 8.175], [9.908, 4.815, 5.897], [5.872, 1.86, 5.753], [9.521, 10.064, 10.749], [5.21, 6.528, 7.324], [1.213, 7.957, 9.799], [9.598, 5.455, 12.496], [7.77, 8.082, 7.818], [5.493, 7.338, 10.476], [9.528, 6.622, 9.257], [9.162, 8.438, 5.57], [3.307, 0.58, 7.697], [8.024, 6.799, 8.728], [4.144, 0.179, 12.353], [2.579, 4.723, 11.781], [0.934, 4.253, 5.791], [1.422, 9.366, 15.831], [4.21, 3.451, 8.584], [7.153, 1.247, 9.548], [8.301, 2.351, 12.806], [1.078, 9.302, 8.865], [5.556, 10.341, 11.656], [0.987, 2.714, 5.17], [4.015, 3.369, 10.218], [1.383, 4.032, 7.321], [1.86, 5.415, 5.158], [4.829, 0.07, 7.446], [1.252, 3.18, 9.772], [8.862, 6.585, 13.38], [2.594, 0.757, 6.242], [7.766, 3.491, 6.238], [7.447, 2.712, 10.23], [0.278, 0.039, 5.362], [2.464, 6.873, 5.628], [5.55, 8.839, 10.972], [0.528, 1.597, 7.551], [10.347, 7.325, 10.427], [1.073, 1.298, 6.021], [5.148, -0.048, 20.027], [3.054, 2.539, 19.416], [7.51, 4.528, 19.934], [2.645, 8.282, 23.32], [1.175, 8.285, 21.927], [10.033, 0.795, 17.577], [9.146, 8.293, 21.72], [2.647, 1.28, 23.32], [7.88, 5.545, 16.877], [6.785, 1.036, 17.796], [9.041, 4.914, 18.635], [1.5, 10.033, 23.741], [4.769, 2.438, 17.106], [2.646, 4.778, 23.318], [10.563, 3.031, 22.204], [1.434, -0.348, 19.721], [7.9, 4.784, 23.304], [3.944, 6.531, 23.69], [5.309, 6.533, 22.214], [3.164, 0.639, 19.779], [3.943, 10.031, 23.695], [1.893, 6.364, 14.504], [10.488, 6.738, 20.08], [10.513, 1.349, 14.34], [9.146, 1.283, 21.722], [5.449, 9.501, 16.009], [1.178, 4.781, 21.921], [5.307, 10.032, 22.217], [4.535, 3.594, 18.642], [7.832, 7.392, 17.762], [6.453, 4.482, 18.129], [5.742, 3.072, 20.176], [3.892, 8.286, 21.734], [3.358, 5.047, 18.084], [0.241, 3.189, 20.05], [4.333, 5.242, 14.113], [8.32, 4.751, 11.709], [6.422, 8.284, 21.921], [5.31, 3.032, 22.214], [6.771, 2.578, 16.24], [9.509, 5.644, 15.818], [6.424, 1.281, 21.928], [0.736, 3.518, 17.472], [10.565, 6.533, 22.203], [4.24, 0.678, 16.143], [9.197, 6.536, 23.672], [6.753, 10.03, 23.739], [7.899, 8.284, 23.306], [9.15, 4.784, 21.719], [8.778, 7.744, 19.539], [1.499, 3.033, 23.741], [9.195, 10.035, 23.683], [3.896, 1.279, 21.734], [2.941, 1.115, 14.795], [9.706, 2.596, 18.412], [8.033, 9.712, 19.428], [7.901, 1.281, 23.31], [10.561, 10.035, 22.207], [3.944, 3.028, 23.69], [8.532, 0.539, 13.655], [6.97, 0.865, 19.759], [6.424, 4.784, 21.92], [6.754, 3.036, 23.735], [1.502, 6.53, 23.736], [4.175, 7.172, 16.382], [9.194, 3.034, 23.675], [0.974, 9.954, 17.704], [3.896, 4.778, 21.734], [2.967, 5.611, 16.081], [1.178, 1.284, 21.925], [6.755, 6.534, 23.734], [8.134, 2.53, 19.67], [1.524, 8.503, 12.983], [8.99, 9.287, 14.911], [6.702, 7.177, 15.514], [10.647, 7.6, 15.228], [6.549, 5.898, 13.549], [2.333, 2.22, 12.013], [7.379, 6.496, 20.221], [7.95, 9.654, 16.849], [10.442, 4.37, 13.278], [9.327, 8.468, 10.93], [6.884, -0.067, 12.619], [8.66, 3.217, 16.73], [1.347, 6.293, 17.04], [3.084, 0.231, 17.754], [5.43, 1.876, 14.848], [1.698, 0.188, 13.176], [1.152, 5.082, 19.028], [10.652, 3.415, 15.227], [6.828, 4.457, 15.365], [3.009, 6.79, 12.668], [10.033, 8.573, 17.768], [4.031, 3.053, 13.55], [4.81, 7.858, 13.902], [7.805, 1.048, 15.449]]}, "run_times": ["melt and quench of 2 cells with the learned potential PET-MAD, 64 runs (168 atoms): 2,776 to 5,001 s each on 4 vCPUs (AMD EPYC, Intel Xeon).", "r²SCAN relaxation, 127 runs (168 atoms): 162 to 802 s each on 16 vCPUs (AMD EPYC, Intel Xeon).", "HSE06 single point, 4 runs (168 atoms): 509 to 933 s each on 16 vCPUs (AMD EPYC, Intel Xeon)."]}